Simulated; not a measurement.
{"formula": "C22H24Cd2N10O12S2", "space_group": "P-1", "property": "band gap", "method": {"name": "HSE06, without phonons or spin–orbit coupling, but for the values that name the coupling", "program": "dft", "known_error": "In our tests on crystals other than halides to which it gave 4 to 6 eV, HSE06 missed 14 measured band gaps by 0.4 eV on average, nearly always too narrow, and 28 edges of absorption by as much, either way."}, "notes": ["The nitrate ion also absorbs light near 4.1 eV, by an excitation within the ion, which a band gap leaves out (in water at 303 nm: Holliman et al., 2017, Sci. Rep. 7, 11105).", "Coordinates of k are in the reciprocal axes of the conventional cell."], "structure": {"cell": {"a": 8.754, "b": 9.49, "c": 9.756, "alpha": 74.52, "beta": 79.7, "gamma": 76.89}, "sites": [["Cd", "2i", 0.0638, 0.1218, 0.1173], ["C", "2i", 0.1622, 0.5868, 0.5465], ["C", "2i", 0.19, 0.0533, 0.428], ["C", "2i", 0.2149, 0.4081, 0.1599], ["C", "2i", 0.2453, 0.2771, 0.2856], ["C", "2i", 0.2827, 0.0534, 0.5288], ["C", "2i", 0.3024, 0.63, 0.4584], ["C", "2i", 0.3438, 0.2834, 0.3805], ["C", "2i", 0.3615, 0.171, 0.5041], ["C", "2i", 0.3567, 0.3054, 0.9112], ["C", "2i", 0.4121, 0.9032, 0.0807], ["C", "2i", 0.4283, 0.1443, 0.9634], ["O", "2i", 0.0653, 0.2859, 0.7361], ["O", "2i", 0.0755, 0.8722, 0.2727], ["O", "2i", 0.0984, 0.0627, 0.8751], ["O", "2i", 0.1709, 0.7454, 1.0052], ["O", "2i", 0.1892, 0.7679, 0.7763], ["O", "2i", 0.3925, 0.656, 0.8904], ["N", "2i", 0.0296, 0.1624, 0.778], ["N", "2i", 0.1704, 0.1628, 0.3092], ["N", "2i", 0.2539, 0.7218, 0.8911], ["N", "2i", 0.3423, 0.0456, 0.0443], ["N", "2i", 0.4155, 0.6624, 0.3875], ["H", "2i", 0.0601, 0.6392, 0.4888], ["H", "2i", 0.1122, 0.4887, 0.1913], ["H", "2i", 0.1298, 0.9618, 0.4408], ["H", "2i", 0.1468, 0.6225, 0.6465], ["H", "2i", 0.174, 0.4661, 0.5705], ["H", "2i", 0.2935, 0.9616, 0.6225], ["H", "2i", 0.3147, 0.4659, 0.1293], ["H", "2i", 0.3403, 0.825, 0.1465], ["H", "2i", 0.3382, 0.3245, 0.7993], ["H", "2i", 0.4065, 0.375, 0.3565], ["H", "2i", 0.4375, 0.1759, 0.5783], ["H", "2i", 0.4391, 0.3755, 0.9129], ["S", "2i", 0.1668, 0.3769, 0.9986]], "relaxed_in": "r²SCAN+rVV10", "starting_structure": "a measured one from the Crystallography Open Database"}, "values": {"band_gap_eV": 4.53, "gap_type": "direct", "valence_top_at": "zone-boundary point k = (0.5, 0.5, 0)", "conduction_bottom_at": "zone-boundary point k = (0.5, 0.5, 0)", "least_direct_gap_eV": 4.53, "band_gap_with_spin_orbit_eV": 4.53}, "ground_state": {"method": "r²SCAN+rVV10", "program": "dft", "energy_above_hull_meV_per_atom": 447, "band_gap_eV": 3.27, "magnetic_order": "none"}, "notes_on_the_results": {"notes": ["The conduction bands are as low at the zone-boundary point k = (0.5, 0, 0), to within 0.01 eV.", "Spin–orbit coupling doesn't change the gap in r²SCAN on this structure, and so is taken not to change HSE06's.", "The remaining notes are on the crystal's structure and ground state.", "Its volume ends 6% smaller than in the measured structure from which it began. The calculation leaves out thermal and zero-point expansion."]}, "run_times": {"this_property": ["HSE06 single point with band energies (72 atoms, 8 k-points, bands at 5 k-points): 35 s on 32 vCPUs (AMD EPYC).", "r²SCAN single point, 2 runs (72 atoms): 11 s (12 k-points) and 33 s (60 k-points) on 16 vCPUs (AMD EPYC).", "r²SCAN single point with band energies, 2 runs (72 atoms, 12 k-points): 26 s (bands at 30 k-points) and 38 s (bands at 70 k-points) on 16 vCPUs (AMD EPYC).", "r²SCAN+SOC single point with band energies (72 atoms, 12 k-points, with a search for the band edges over many further k-points): 45 s on 16 vCPUs (AMD EPYC).", "Together these used 59 vCPU-minutes.", "Of these, the runs added for a study of the band edges with spin–orbit coupling (methods run: r²SCAN, r²SCAN+SOC) used 41 vCPU-minutes.", "A calculation may also rest on runs that weren't added for it."]}}